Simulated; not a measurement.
{"material": "A free film of monoclinic (P2₁/c) HfO2 with (-101) faces, 8 layers of cations thick, at its crystal's own lattice, with 3 × (H2O taken up) on each face of the cell", "series": ["A free film of monoclinic (P2₁/c) HfO2 with (-101) faces, 8 layers of cations thick, at its crystal's own lattice, with both faces ended alike. What changes is the ending.", "A free film of HfO2 with faces that come from the fluorite cube's {110}, 8 layers of cations thick, at its crystal's own lattice, with 3 × (H2O taken up) on each face of the cell. What changes is the phase and its face.", "A free film of monoclinic (P2₁/c) HfO2 with (-101) faces, 8 layers of cations thick, at its crystal's own lattice, with n × (H2O taken up) on each face of the cell. What changes is the number n.", "A free film of a compound in the phase monoclinic (P2₁/c) with (-101) faces, 8 layers of cations thick, at its crystal's own lattice, with 3 × (H2O taken up) on each face of the cell. What changes is the compound."], "method": "Plane-wave PAW DFT in VASP 6.6.1, with static nuclei and a 600 eV cutoff, on a neutral periodic film of Hf16O38H12 with 14 Å of vacuum and a dipole correction. It was cut from the crystal's r²SCAN+rVV10 structure (indexed on a cell of 5.087, 5.183 and 5.249 Å at 90.0°, 99.3° and 90.0°), with a face of 5.183 × 6.693 Å at 90.0°. Energies are on a 2×1 k-mesh that is shifted off Γ. Levels are on a 2×2 one with Γ, which can miss a band's edge, and so are HSE06's energies, as differences from r²SCAN+rVV10's. One-shot HSE06 is HSE06's energy and levels on r²SCAN+rVV10's orbitals, without self-consistency. There is no vibrational energy, substrate or electrode. The learned potential PET-MAD, with an electrostatic term of ours, relaxed 860 arrangements of a face on 2 cuts of the crystal, with the inside held, and then 64 whole films. It also relaxed 1 start made from the forms that like films take at another thickness or strain, in a smaller cell or in a like compound. This film comes from such a start. With steps from PET-MAD, r²SCAN+rVV10 relaxed 7 structures, and this is the lowest that keeps the phase. The others ended +0.06, +0.09, +0.12, +0.13, +0.13 and +0.15 eV from it. No larger cell was searched, and no other phase unless this film or a like one fell into it. Every atom was free, with no symmetry. The other functionals' values are single points on that structure and on its crystal's. By our own marks, a film keeps its phase if at most a twentieth of its middle layers' bonds break, as few are new, and as vectors they lie within 0.42 Å of the crystal's on average. A bond that moves by over 1.2 Å counts as broken.", "known_errors": ["r²SCAN+rVV10's adsorption energies of water, with no vibrations, against 10 heats measured on oxides' powders: 39% off on average (our mark is 25%), and 10 are too large in size; the changes between them are 59% off (mark 50%), and 26 of 33 go the right way. This missed our marks.", "r²SCAN+rVV10's adsorption energies of water and ammonia, with no vibrations, against 6 from thermal desorption off single faces of TiO2 and MgO: 24% off on average (our mark is 25%), and 5 are too large in size; the changes between them are 40% off (mark 50%), and 6 of 6 go the right way. This met our marks.", "r²SCAN+rVV10's surface energies with water, against 7 measured on powders: 62% off on average (our mark is 25%), and 0 are too large in size; the changes between them are 92% off (mark 50%), and 13 of 17 go the right way. This missed our marks.", "The crystals' ionisation energies in HSE06, one-shot or self-consistent, against 9 from photoemission on oxides and GaN: 7% off on average (our mark is 10%), and 3 are too large in size; the changes between them are 71% off (mark 50%), and 24 of 27 go the right way. This missed our marks.", "A search with twice the effort, from another seed, found a lower form, by over 0.02 J/m², in 3 of 34 films with an ending or moved ions that keep their phase. The largest gain was 0.09 J/m², or 8% of their mean surface energy.", "The records give the forms so found, but a film with no such start may have missed as much.", "With hydrogen on the faces, the levels depend on which of several nearly tied arrangements is lowest. In 33 of our first 94 watered films with several forms, those within 0.1 eV of each other differed by over 0.5 eV in the vacuum's step, and by up to 1.9 eV, or 30% of an ionisation energy.", "In PBEsol, Quantum ESPRESSO's energies for each area differ from VASP's by 1.1% on average, in 82 of our bare films.", "On average over the 348 of our bare HfO2 films that had both, one-shot HSE06 differs from self-consistent HSE06 by 0.3% in the energy for each area, +0.05 eV (+0.6%) in the ionisation energy and +0.13 eV (+2.5%) in the gap.", "Another code, our DFT code, with its own PAW files, puts the polar, antipolar and tetragonal crystals' r²SCAN+rVV10 energies over the monoclinic's within 2.1 meV per cation of VASP's, and within 3.5%."], "thickness_at_the_crystal's_density_nm": 1.57, "r²SCAN+rVV10_phase": "Of the 78 bonds that its middle has as cut, it has broken 0, and it has made 0 new. As vectors they lie 0.08 Å from the crystal's. The coordination there is 6.7. So it keeps its phase.", "energies": {"about": "The film's energy over that of its crystal and the gases, for the area of its two faces, so it's their mean. The cell takes up 6 H2O, as free molecules at 0 K.", "surface_energy_J_per_m2": {"r²SCAN+rVV10": -0.272, "r²SCAN": -0.322, "PBEsol": -0.377, "LDA": -0.698, "one-shot HSE06": -0.207}, "the_compound's_usual_phase": "monoclinic (P2₁/c)", "the_film's_energy_over_that_phase's_crystal_and_the_gases_meV_per_cation": {"r²SCAN+rVV10": -73.6, "r²SCAN": -87.1, "PBEsol": -102.0, "LDA": -188.8, "one-shot HSE06": -56.1}, "coverage": "8.65 × (H2O taken up) per nm²", "energy_of_the_change_from_the_bare_film_eV": {"for": "each (H2O taken up)", "r²SCAN+rVV10": -1.531, "r²SCAN": -1.398, "PBEsol": -1.351, "LDA": -1.74, "one-shot HSE06": -1.212, "methods_agree_on_the_sign": "yes"}}, "r²SCAN+rVV10_stress": {"about": "The film's stress beyond its crystal's, as the mean of its two faces. It's positive where a face would shrink, and x is along the cell's first axis.", "surface_stress_N_per_m": {"xx": 1.52, "yy": -0.77, "xy": 0.01}}, "levels_eV": {"the_top's_vacuum_over_the_bottom's": {"r²SCAN+rVV10": -0.01, "r²SCAN": -0.01, "PBEsol": -0.01, "LDA": -0.01}, "about_the_edges": "Against the vacuum beside each face. The film's own edges are its last filled and first empty levels, wherever in the film they lie. The crystal's edges are those of the bulk, placed by the mean potential at the middle layers' cations, so they leave out surface states and confinement.", "the_film's_own_edges": {"r²SCAN+rVV10": {"top": {"ionisation_energy": 6.34, "electron_affinity": 1.65}, "bottom": {"ionisation_energy": 6.35, "electron_affinity": 1.65}, "gap": 4.7}, "one-shot HSE06": {"top": {"ionisation_energy": 7.08, "electron_affinity": 1.18}, "bottom": {"ionisation_energy": 7.09, "electron_affinity": 1.18}, "gap": 5.9}}, "the_crystal's_edges": {"r²SCAN+rVV10": {"top": {"ionisation_energy": 6.3, "electron_affinity": 1.75}, "bottom": {"ionisation_energy": 6.31, "electron_affinity": 1.76}, "gap": 4.55}, "one-shot HSE06": {"top": {"ionisation_energy": 7.04, "electron_affinity": 1.29}, "bottom": {"ionisation_energy": 7.05, "electron_affinity": 1.29}, "gap": 5.76}}, "change_in_the_crystal's_ionisation_energy_from_the_bare_film_as_the_faces'_mean": {"r²SCAN+rVV10": -0.73, "one-shot HSE06": -0.73, "methods_agree_on_the_sign": "yes"}}, "r²SCAN+rVV10_structure": {"about": "Coordinations are Hoppe's effective ones, with their weighted bond lengths. An anion's charge is Bader's, with its hydrogens'. A face's anions are those down to 1.2 Å under its outer layer of cations.", "space_group_within_0.05_A": "P2_1", "its_cut_leaves_two_like_faces": true, "the_crystal": {"coordination": 6.8, "bond_A": 2.125, "bader_charge_e": 2.65, "anions": ["4 O on 3 cations at 2.08 Å, -1.30 e", "4 O on 4 cations at 2.19 Å, -1.35 e"]}, "layers_of_cations_from_the_top": {"coordination": [6.6, 6.6, 6.7, 6.7, 6.7, 6.7, 6.6, 6.6], "bond_A": [2.123, 2.118, 2.122, 2.123, 2.123, 2.122, 2.118, 2.123], "bader_charge_e": [2.67, 2.65, 2.65, 2.65, 2.65, 2.65, 2.65, 2.67]}, "spacings_between_them_A": [2.036, 1.988, 1.973, 1.983, 1.973, 1.987, 2.036], "their_changes_from_the_crystal's_percent": [3.4, 1.0, 0.2, 0.8, 0.2, 1.0, 3.4], "each_face's_anions_and_any_foreign_ones_inside": {"top": ["3 O on 3 cations at 2.08 Å, -1.29 e", "2 OH on 1 cation at 2.09 Å, -0.68 e", "1 OH on 2 cations at 2.12 Å, -0.67 e", "1 OH on 3 cations at 2.29 Å, -0.70 e", "1 OH2 on 1 cation at 2.25 Å, -0.02 e"], "bottom": ["3 O on 3 cations at 2.08 Å, -1.29 e", "2 OH on 1 cation at 2.09 Å, -0.68 e", "1 OH on 2 cations at 2.12 Å, -0.67 e", "1 OH on 3 cations at 2.29 Å, -0.70 e", "1 OH2 on 1 cation at 2.25 Å, -0.02 e"]}, "cell_A": [[5.183, 0.0, 0.0], [0.0, 6.693, 0.0], [0.0, 0.0, 33.4]], "fractional_positions": {"H": "0.7396 0.0785 0.7900; 0.3882 0.0726 0.7675; 0.3622 0.5480 0.7657; 0.2418 0.8680 0.7648; 0.6349 0.7507 0.7388; 0.3980 0.2941 0.7278; 0.8981 0.2233 0.2722; 0.1350 0.7665 0.2613; 0.7419 0.6493 0.2352; 0.8621 0.9692 0.2343; 0.8882 0.4447 0.2325; 0.2399 0.4390 0.2100", "O": "0.2089 0.0149 0.7677; 0.6867 0.1494 0.7663; 0.3193 0.6505 0.7467; 0.8147 0.7889 0.7336; 0.2634 0.3040 0.7077; 0.7905 0.3787 0.7054; 0.1723 0.8921 0.6845; 0.6714 0.0561 0.6739; 0.7443 0.6461 0.6511; 0.2582 0.5660 0.6461; 0.3255 0.1528 0.6230; 0.8292 0.3204 0.6136; 0.7580 0.9051 0.5924; 0.2446 0.8298 0.5857; 0.1735 0.4151 0.5628; 0.6719 0.5814 0.5558; 0.7449 0.1647 0.5330; 0.2599 0.0914 0.5261; 0.3343 0.6758 0.5032; 0.8344 0.8413 0.4969; 0.7600 0.4257 0.4739; 0.2451 0.3523 0.4670; 0.1720 0.9357 0.4442; 0.6737 0.1020 0.4371; 0.7446 0.6874 0.4143; 0.2581 0.6121 0.4076; 0.3293 0.1968 0.3864; 0.8257 0.3644 0.3770; 0.7585 0.9512 0.3539; 0.2446 0.8711 0.3489; 0.1717 0.4611 0.3261; 0.6725 0.6251 0.3155; 0.2906 0.1386 0.2946; 0.7634 0.2134 0.2923; 0.3148 0.7284 0.2664; 0.8193 0.8667 0.2533; 0.1870 0.3678 0.2337; 0.7089 0.5025 0.2323", "Hf": "0.9326 0.0904 0.7182; 0.0527 0.6027 0.7003; 0.5551 0.3475 0.6554; 0.4529 0.8656 0.6412; 0.9574 0.6102 0.5969; 0.0451 0.1253 0.5806; 0.5454 0.8697 0.5378; 0.4597 0.3872 0.5216; 0.9598 0.1299 0.4784; 0.0455 0.6475 0.4622; 0.5452 0.3919 0.4194; 0.4575 0.9070 0.4031; 0.9531 0.6515 0.3588; 0.0553 0.1697 0.3446; 0.5528 0.9146 0.2997; 0.4327 0.4269 0.2818"}}, "run_times": ["a crystal's r²SCAN+rVV10 relaxation in VASP, with steps from PET-MAD (12 atoms): 473 s on 16 vCPUs (AMD EPYC).", "a search of the faces with the learned potential PET-MAD, 7 runs (48 to 66 atoms): 101 to 373 s each on 16 vCPUs (AMD EPYC, Intel Xeon).", "a film's r²SCAN+rVV10 relaxation in VASP, with steps from PET-MAD, 8 runs (48 to 66 atoms): 478 to 1,335 s each on 16 vCPUs (AMD EPYC, Intel Xeon).", "relaxations with the learned potential PET-MAD, 5 runs (48 to 66 atoms): 35 to 50 s each on 8 vCPUs (AMD EPYC).", "a film's single points in VASP, in r²SCAN+rVV10, r²SCAN, PBEsol and the LDA, with Bader's charges by critic2, 2 runs (48 to 66 atoms): 663 to 825 s each on 16 vCPUs (AMD EPYC).", "a film's one-shot HSE06 single point in VASP, after one in r²SCAN+rVV10, 2 runs (48 to 66 atoms): 652 to 1,513 s each on 16 vCPUs (AMD EPYC, Intel Xeon).", "a crystal's single points in VASP, in r²SCAN+rVV10, r²SCAN, PBEsol and the LDA, with Bader's charges by critic2 (12 atoms): 165 s on 8 vCPUs (Intel Xeon).", "a crystal's one-shot HSE06 single point in VASP, after one in r²SCAN+rVV10, 2 runs (12 atoms): 103 to 135 s each on 8 vCPUs (AMD EPYC, Intel Xeon).", "a crystal's single points in VASP, in r²SCAN+rVV10, r²SCAN, PBEsol and the LDA, with Bader's charges by critic2 (12 atoms): 176 s on 16 vCPUs (AMD EPYC).", "a film's HSE06 single point in VASP, after one in r²SCAN+rVV10 (48 atoms): 3,932 s on 32 vCPUs (AMD EPYC).", "a crystal's HSE06 single point in VASP, after one in r²SCAN+rVV10 (12 atoms): 998 s on 16 vCPUs (AMD EPYC).", "a molecule's r²SCAN+rVV10 relaxation in VASP, and its single points in the other functionals (3 atoms): 457 s on 16 vCPUs (AMD EPYC)."]}